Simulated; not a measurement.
{"formula": "Ba3Zn2Ga4", "space_group": "C2/m", "property": "relaxed structure and formation energy", "method": {"name": "r²SCAN", "program": "dft", "known_error": "On alloys and other crystals with few anions or none in our tests, it missed measured formation enthalpies by 0.05 eV per atom and volumes by 1.5% on average. Its competing phases and elements may have used any of our builds. Put on one zero, their energies agreed within 0.13 meV per atom in nine of ten, but about one magnetic run in fifty ended in another state."}, "notes": ["A learned potential took the relaxation's first steps, and DFT finished it. No distortion of lower symmetry was looked for, except any that an order of spins or orbitals brings, so the crystal may be unstable against one.", "The hull is built from a list of measured and predicted phases of these elements, in the same method. Most of those were relaxed by a learned potential and then loosely by DFT, which in a few left the potential's cell as it was.", "The states at the Fermi level are averaged over about 0.1 eV.", "A label such as Ba1 counts that element's sites, in the structure's order.", "The formation energy is relative to bcc Ba, hcp Zn and α-Ga."], "caution": "Some of these results are doubtful; see the notes after them.", "values": {"formation_energy_eV_per_atom": -0.433, "energy_above_hull_meV_per_atom": 37, "cohesive_energy_eV_per_atom": 2.7, "band_gap_eV": 0.0, "states_at_fermi_level_per_eV_per_atom": 0.42, "unenhanced_sommerfeld_coefficient_mJ_per_K2_per_mol_of_atoms": 0.99, "density_g_per_cm3": 5.51, "volume_Å3_per_atom": 27.53, "magnetic_order": "none", "dimensions_of_bonding": 3, "is_polar": false, "nearest_neighbours_Å": {"Ga–Ga": 2.53, "Zn–Ga": 2.56, "Ba–Zn": 3.41, "Ba–Ga": 3.43}, "neighbours": {"Ba1": "8 Ga (4 at 3.52, 2 at 3.55 and 2 at 4.01 Å), 4 Zn at 3.73 Å and 6 Ba (4 at 4.27 and 2 at 4.35 Å)", "Ba2": "3 Zn (2 at 3.41 and 1 at 3.61 Å), 8 Ga at 3.43 to 3.67 Å and 5 Ba (1 at 3.47, 2 at 4.27 and 2 at 4.35 Å)", "Zn": "4 Ga (1 at 2.56, 1 at 2.61 and 2 at 2.66 Å) and 5 Ba (2 at 3.41, 1 at 3.61 and 2 at 3.73 Å)", "Ga1": "3 Zn (1 at 2.56 and 2 at 2.66 Å), 2 Ga at 2.95 Å and 6 Ba at 3.65 to 4.01 Å", "Ga2": "2 Ga at 2.53 Å, 1 Zn at 2.61 Å and 6 Ba at 3.43 to 3.55 Å"}, "lowest_mixture_of_other_formulas": [{"formula": "BaGa2", "space_group": "P6/mmm", "share_of_atoms": 0.367, "formation_energy_eV_per_atom": -0.577, "structure_is_from": "the Materials Project"}, {"formula": "Ba5Ga6", "space_group": "P6_3/mcm", "share_of_atoms": 0.367, "formation_energy_eV_per_atom": -0.515, "structure_is_from": "the Materials Project"}, {"formula": "BaZn5", "space_group": "Cmcm", "share_of_atoms": 0.267, "formation_energy_eV_per_atom": -0.26, "structure_is_from": "the Materials Project"}], "energy_above_that_mixture_meV_per_atom": 37}, "structure": {"cell": {"a": 12.464, "b": 4.348, "c": 9.851, "beta": 111.88}, "sites": [["Ba", "2a", 0, 0, 0], ["Ba", "4i", 0.4108, 0, 0.3165], ["Zn", "4i", 0.3055, 0, 0.7029], ["Ga", "4i", 0.1661, 0, 0.4359], ["Ga", "4i", 0.2651, 0, 0.9442]], "relaxed_in": "r²SCAN", "before_relaxation": {"source": "a calculated one from the Alexandria database", "space_group": "C2/m", "cell": {"a": 12.526, "b": 4.405, "c": 9.926, "beta": 111.47}, "sites": [["Ba", "2a", 0, 0, 0], ["Ba", "4i", 0.4071, 0, 0.3152], ["Zn", "4i", 0.3114, 0, 0.7025], ["Ga", "4i", 0.1613, 0, 0.4364], ["Ga", "4i", 0.267, 0, 0.9442]]}}, "notes_on_the_results": {"notes": ["Another structure of this formula, one from Alexandria in space group P-6m2, lies 14 meV per atom below the crystal. That structure has a formation energy of −0.447 eV per atom and 28.6 Å³ per atom, and is listed with 18 atoms in its primitive cell. On its own mesh of k-points, that structure's gap is zero in r²SCAN.", "No lower state came from starting with parallel or opposed spins."]}, "run_times": {"relaxation_and_ground_state": ["The learned potential PET-MAD, first guess at the structure, which DFT may not use (9 atoms): 14 s on 4 vCPUs (Intel Xeon).", "r²SCAN single point, 4 runs (9 atoms): from 16 s (150 k-points, light settings) to 19 s (36 k-points, spin-polarised) on 4 vCPUs (Intel Xeon), summing to 69 s.", "r²SCAN single point, 9 runs: from 10 s (18 atoms, 72 k-points, spin-polarised, light settings) to 25 s (18 atoms, 75 k-points, spin-polarised, light settings) on 16 vCPUs, summing to 2.4 min.", "r²SCAN relaxation (9 atoms, 180 k-points, 5 steps): 14 s on 16 vCPUs (Intel Xeon).", "r²SCAN single point with band energies (9 atoms, 225 k-points, bands at 254 k-points): 16 s on 16 vCPUs (Intel Xeon).", "Together these used 52 vCPU-minutes."]}}